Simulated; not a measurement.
{"material": "amorphous SiO₂/largely crystalline HfO₂ with an oxide layer of 75% W and 25% Ce", "family": "dipole layers between amorphous silica and largely crystalline hafnia", "design": {"dopant": "W", "codopant": "Ce", "share": 25}, "added_cations_1e14_per_cm2": {"Ce": 1.81, "W": 5.44}, "method": "Learned potentials made this structure. NEP89 quenched the two films, and PET-MAD relaxed them, and then, with every mass set to 25 u, melted the middle of the stack at 5000 K, held it at 3200 K for 4.5 ps, cooled it to 1400 K in 9 ps and then to 100 K, and relaxed it. r²SCAN at 500 eV (PAW, Γ point, dipole correction) then relaxed it for up to 12 steps, towards 0.12 eV/Å. Atoms tagged 0 stayed where the potentials put them, and those tagged 2 moved as one body. The undoped stacks' and crystalline oxides' values were calculated beforehand in the DFT code, with the same PAW files. A threshold shift is the vacuum step of a blank, which is the same stack with a layer of HfO₂, less this stack's.", "check_against_measurements": "This method missed its check: for six elements, differences between mean shifts were 0.32 V off, where 0.25 was allowed and predicting no change gives 0.44. That supports a large change's direction, and not its size. The other quantities are unchecked. No measured shift was compared for Ce. No measured shift was compared for W.", "limits": "There is no silicon channel, gate metal or fixed charge, and the layer was put at the interface by hand. The potentials have no explicit long-range electrostatics. PET-MAD's energies favour large dipoles more than r²SCAN's do, so it probably exaggerates differences between layers. The slab's free faces can set its gap. The melt's height is fixed by an assumed volume for each oxide, which the added thickness mostly repeats.", "note": "This is one small glass. Its step scatters from glass to glass by 0.6 to 1.2 V, depending on the layer, so only the mean of many is a prediction. A state's shares are as the DFT code divides it among the atoms, and another division would give other shares.", "zero_of_the_shifts": "The blank only adds HfO₂ to HfO₂, which should shift nothing, yet its vacuum step lies 0.26 ± 0.05 V from that of the stack with no layer, for an unknown cause. So the zero of these shifts is unsure by about that much, and those from the blank were mostly more negative than the measured ones.", "threshold_shift_of_all_cells_V": {"mean": -0.38, "standard_error": 0.066, "cells": 123, "mean_from_the_stack_with_no_layer": -0.108}, "r2SCAN": {"vacuum_step_hafnia_less_silica_eV": -1.037, "slab_gap_eV": 1.32, "highest_filled_state_shares": {"O": 0.94, "Si": 0.0, "Hf": 0.06, "W": 0.0, "Ce": 0.0}, "lowest_empty_state_shares": {"O": 0.05, "Si": 0.0, "Hf": 0.0, "W": 0.0, "Ce": 0.95}, "threshold_shift_V": -0.788, "largest_force_left_eV_per_angstrom": 0.107, "dopants": {"Ce": {"effective_coordination_number": 4.59, "oxygen_bond_angstrom": 2.202, "share_of_its_oxygens_on_Si": 0.5, "share_of_its_oxygens_on_Hf": 0.2}, "W": {"effective_coordination_number": 4.56, "oxygen_bond_angstrom": 1.836, "share_of_its_oxygens_on_Si": 0.29, "share_of_its_oxygens_on_Hf": 0.5}}, "Si_O_Si_bridges": 42, "oxygens_on_one_Si": 12, "O_O_bonds": 0}, "structure_from_the_learned_potentials": {"cell_angstrom": [10.5, 10.5, 30.0], "elements": "O Si O O O O O O Si Si O O O Si O O O Si O O Si O O O Si Si O Si Si Si Si O O O O O O Si Si O Si O Si O O O O O Si Si O O O Si O O O Si O O Si O Si O O Si Si O O O O O Hf O O O Hf O O O O O O O O O Hf O Hf O O O O O O O Hf O O O O O Hf O Hf O O O Hf O Hf Hf Hf O O O Hf O Hf Hf O O O Hf Hf O Hf O Hf O O Hf O O O Hf O Hf Hf Hf O Hf O O O W O Ce O O O O O O W O O O W O O O Ce O O W W W O O O O O O", "tags": "110000110001111101010001101100011000100010010101110001001001010101101000212111222211222212122122111221111212222212121111211221222122111112122111111111111111111111111111111111", "positions_angstrom": [[7.93, 4.705, 12.414], [0.655, 1.363, 9.097], [7.84, 9.416, 5.51], [8.157, 5.403, 7.3], [1.144, 0.239, 5.757], [3.814, 4.537, 5.498], [4.814, 9.858, 9.965], [6.986, 0.805, 9.425], [5.002, 1.686, 6.033], [2.759, 5.348, 6.46], [5.724, 2.92, 5.287], [1.253, 0.58, 13.048], [10.226, 9.792, 14.821], [5.043, 2.08, 11.661], [5.169, 9.469, 12.502], [4.126, 7.521, 10.922], [7.448, 3.324, 8.808], [8.882, 5.42, 11.309], [1.737, 1.59, 7.879], [9.927, 2.31, 17.414], [8.158, 5.497, 5.672], [0.932, 2.723, 5.559], [3.029, 6.828, 5.879], [8.848, 5.16, 9.704], [8.459, 8.45, 10.91], [9.995, 9.21, 8.563], [9.808, 8.662, 10.062], [0.122, 3.298, 11.314], [6.322, 9.556, 6.076], [4.019, 7.942, 6.494], [8.679, 4.283, 8.35], [5.335, 5.589, 9.837], [8.574, 7.003, 11.603], [1.177, 5.092, 6.359], [6.14, 9.698, 7.694], [0.122, 8.522, 5.514], [9.392, 2.467, 11.905], [4.744, 5.787, 8.356], [5.435, 4.437, 5.741], [9.903, 0.354, 8.612], [4.715, 6.073, 11.287], [5.652, 0.36, 5.416], [0.051, 3.935, 6.137], [1.401, 1.238, 15.64], [9.838, 3.474, 7.532], [5.27, 2.582, 10.136], [8.956, 8.503, 7.55], [1.385, 0.665, 10.362], [0.427, 0.75, 14.422], [6.294, 2.2, 8.927], [4.578, 7.365, 7.931], [5.369, 8.294, 5.663], [9.338, 4.465, 5.183], [4.208, 9.062, 11.254], [8.583, 6.984, 5.272], [2.973, 9.179, 6.404], [0.26, 2.811, 9.764], [1.333, 9.26, 6.361], [5.412, 1.902, 7.578], [3.563, 1.382, 11.781], [9.041, 8.372, 5.928], [7.361, 0.628, 14.437], [1.845, 1.586, 6.26], [7.162, 8.681, 9.967], [5.596, 4.886, 7.304], [2.193, 0.476, 11.739], [6.278, 9.859, 9.266], [3.397, 1.702, 5.85], [8.274, 9.566, 12.112], [3.217, 5.222, 8.043], [0.969, 8.95, 7.918], [6.674, 5.241, 5.043], [6.507, 7.72, 24.531], [9.589, 5.989, 21.199], [10.463, 5.981, 24.904], [6.7, 5.788, 20.742], [8.736, 4.132, 17.262], [4.164, 5.946, 21.35], [2.405, 9.477, 24.952], [5.21, 9.469, 24.901], [2.724, 4.222, 23.128], [0.004, 4.233, 22.941], [4.549, 1.472, 18.924], [6.516, 2.529, 20.904], [2.406, 5.972, 24.945], [7.979, 0.723, 23.14], [6.505, 0.72, 24.528], [7.651, 9.474, 24.957], [2.738, 2.873, 19.584], [0.01, 0.724, 22.944], [6.934, 0.072, 19.67], [10.456, 2.485, 24.895], [2.729, 0.722, 23.136], [4.781, 7.146, 18.81], [5.26, 7.714, 22.943], [7.982, 7.727, 23.147], [5.268, 7.543, 20.679], [1.358, 2.578, 21.081], [7.184, 8.061, 19.858], [5.253, 4.219, 22.935], [2.399, 2.476, 24.946], [1.288, 4.321, 19.292], [5.38, 0.913, 20.773], [1.636, 1.1, 19.172], [2.455, 3.969, 15.955], [0.012, 7.738, 22.952], [1.583, 6.932, 19.624], [7.976, 4.228, 23.134], [3.844, 5.971, 23.418], [7.647, 2.474, 24.946], [9.094, 5.977, 23.431], [1.256, 4.226, 24.524], [5.026, 5.654, 17.601], [5.259, 0.716, 22.94], [1.315, 9.602, 21.052], [5.209, 5.965, 24.896], [8.273, 6.229, 19.487], [9.371, 2.35, 21.363], [0.452, 7.882, 20.861], [1.108, 5.973, 17.94], [5.204, 2.472, 24.893], [2.442, 2.54, 17.46], [9.14, 9.575, 21.261], [1.262, 7.727, 24.534], [1.256, 0.726, 24.529], [5.695, 6.217, 12.544], [3.845, 9.473, 23.423], [7.652, 5.97, 24.955], [9.089, 2.477, 23.421], [0.479, 10.072, 17.272], [10.461, 9.485, 24.915], [3.84, 2.473, 23.417], [7.049, 5.361, 17.951], [9.59, 7.952, 19.394], [4.612, 9.455, 21.137], [10.33, 4.009, 20.792], [8.895, 4.161, 19.392], [6.502, 4.221, 24.523], [0.305, 0.81, 20.887], [9.098, 9.477, 23.435], [2.73, 7.725, 23.139], [5.508, 4.217, 20.886], [3.966, 2.479, 21.248], [9.616, 0.44, 19.235], [8.556, 9.206, 17.502], [5.325, 2.247, 17.38], [4.643, 3.703, 16.484], [6.959, 6.192, 14.301], [5.235, 0.997, 16.232], [10.405, 4.896, 11.582], [2.537, 5.132, 14.097], [3.07, 2.726, 14.361], [3.436, 5.117, 11.589], [9.531, 5.936, 17.791], [9.803, 8.635, 16.237], [2.714, 9.459, 11.663], [6.327, 1.269, 12.226], [9.799, 1.882, 14.416], [8.405, 9.569, 19.48], [0.698, 7.636, 16.664], [2.938, 5.589, 17.077], [8.85, 7.465, 15.337], [8.082, 2.742, 13.577], [8.022, 4.221, 15.281], [0.617, 4.448, 16.457], [6.834, 9.98, 13.212], [3.004, 3.861, 12.955], [0.859, 1.282, 17.471], [4.474, 4.134, 19.102], [6.805, 8.557, 14.222], [4.87, 3.369, 12.657], [5.576, 6.226, 15.706], [1.564, 3.102, 12.081], [7.046, 2.645, 17.545]]}, "structure_after_r2SCAN": {"cell_angstrom": [10.5, 10.5, 30.0], "elements": "O Si O O O O O O Si Si O O O Si O O O Si O O Si O O O Si Si O Si Si Si Si O O O O O O Si Si O Si O Si O O O O O Si Si O O O Si O O O Si O O Si O Si O O Si Si O O O O O Hf O O O Hf O O O O O O O O O Hf O Hf O O O O O O O Hf O O O O O Hf O Hf O O O Hf O Hf Hf Hf O O O Hf O Hf Hf O O O Hf Hf O Hf O Hf O O Hf O O O Hf O Hf Hf Hf O Hf O O O W O Ce O O O O O O W O O O W O O O Ce O O W W W O O O O O O", "tags": "110000110001111101010001101100011000100010010101110001001001010101101000212111222211222212122122111221111212222212121111211221222122111112122111111111111111111111111111111111", "positions_angstrom": [[8.019, 4.575, 12.412], [0.669, 1.34, 9.091], [7.84, 9.416, 5.51], [8.157, 5.403, 7.3], [1.144, 0.239, 5.757], [3.814, 4.537, 5.498], [4.909, 9.755, 10.023], [7.044, 0.766, 9.383], [5.002, 1.686, 6.033], [2.759, 5.348, 6.46], [5.724, 2.92, 5.287], [1.297, 0.423, 12.979], [10.423, 9.35, 14.663], [5.138, 1.899, 11.644], [5.145, 9.241, 12.581], [4.124, 7.377, 10.935], [7.448, 3.324, 8.808], [8.944, 5.339, 11.315], [1.737, 1.59, 7.879], [10.061, 1.639, 17.412], [8.158, 5.497, 5.672], [0.932, 2.723, 5.559], [3.029, 6.828, 5.879], [8.897, 5.123, 9.707], [8.509, 8.374, 10.91], [9.995, 9.21, 8.563], [9.849, 8.643, 10.064], [0.212, 3.243, 11.3], [6.322, 9.556, 6.076], [4.019, 7.942, 6.494], [8.679, 4.283, 8.35], [5.366, 5.524, 9.808], [8.626, 6.918, 11.584], [1.177, 5.092, 6.359], [6.14, 9.698, 7.694], [0.122, 8.522, 5.514], [9.524, 2.358, 11.902], [4.744, 5.787, 8.356], [5.435, 4.437, 5.741], [9.903, 0.354, 8.612], [4.764, 5.942, 11.279], [5.652, 0.36, 5.416], [0.051, 3.935, 6.137], [1.414, 0.906, 15.591], [9.838, 3.474, 7.532], [5.337, 2.498, 10.153], [8.956, 8.503, 7.55], [1.418, 0.606, 10.317], [0.465, 0.389, 14.357], [6.329, 2.162, 8.912], [4.578, 7.365, 7.931], [5.369, 8.294, 5.663], [9.338, 4.465, 5.183], [4.247, 8.919, 11.259], [8.583, 6.984, 5.272], [2.973, 9.179, 6.404], [0.299, 2.793, 9.741], [1.333, 9.26, 6.361], [5.412, 1.902, 7.578], [3.611, 1.289, 11.714], [9.041, 8.372, 5.928], [7.29, 0.411, 14.448], [1.845, 1.586, 6.26], [7.24, 8.62, 9.93], [5.596, 4.886, 7.304], [2.238, 0.371, 11.674], [6.342, 9.81, 9.267], [3.397, 1.702, 5.85], [8.283, 9.434, 12.148], [3.217, 5.222, 8.043], [0.969, 8.95, 7.918], [6.674, 5.241, 5.043], [6.734, 7.04, 24.402], [9.809, 5.321, 21.06], [10.69, 5.301, 24.775], [6.912, 5.17, 20.64], [8.931, 3.472, 17.136], [4.379, 5.274, 21.214], [2.632, 8.798, 24.822], [5.437, 8.789, 24.771], [2.951, 3.542, 22.998], [0.231, 3.553, 22.812], [4.762, 0.819, 18.814], [6.742, 1.875, 20.786], [2.633, 5.292, 24.816], [8.207, 0.043, 23.011], [6.733, 0.04, 24.398], [7.879, 8.794, 24.828], [2.937, 2.243, 19.505], [0.238, 0.044, 22.815], [7.217, -0.522, 19.498], [10.683, 1.805, 24.766], [2.957, 0.042, 23.007], [4.941, 6.468, 18.686], [5.488, 7.034, 22.813], [8.209, 7.047, 23.017], [5.473, 6.872, 20.535], [1.573, 1.929, 20.996], [7.385, 7.443, 19.625], [5.48, 3.539, 22.806], [2.627, 1.796, 24.817], [1.447, 3.666, 19.183], [5.621, 0.259, 20.64], [1.893, 0.416, 19.125], [2.508, 3.198, 15.895], [0.239, 7.058, 22.822], [1.805, 6.262, 19.474], [8.203, 3.548, 23.005], [4.071, 5.291, 23.289], [7.874, 1.794, 24.817], [9.321, 5.297, 23.301], [1.483, 3.546, 24.395], [5.166, 4.974, 17.491], [5.486, 0.036, 22.81], [1.501, 8.897, 20.959], [5.436, 5.285, 24.767], [8.461, 5.573, 19.344], [9.59, 1.647, 21.204], [0.679, 7.168, 20.73], [1.263, 5.337, 17.804], [5.432, 1.792, 24.764], [2.571, 1.856, 17.436], [9.294, 8.952, 21.106], [1.489, 7.047, 24.405], [1.484, 0.046, 24.4], [5.795, 6.087, 12.486], [4.072, 8.793, 23.294], [7.879, 5.29, 24.826], [9.317, 1.798, 23.292], [0.844, 9.403, 17.027], [10.689, 8.805, 24.786], [4.067, 1.793, 23.287], [7.192, 4.71, 17.842], [9.808, 7.284, 19.275], [4.874, 8.79, 20.996], [10.509, 3.333, 20.658], [9.061, 3.517, 19.256], [6.729, 3.541, 24.394], [0.553, 0.14, 20.777], [9.325, 8.797, 23.306], [2.958, 7.045, 23.01], [5.738, 3.562, 20.764], [4.2, 1.811, 21.13], [9.987, -0.298, 19.023], [8.839, 8.572, 17.32], [5.498, 1.542, 17.234], [4.767, 2.984, 16.368], [7.067, 5.885, 14.24], [5.304, 0.258, 16.134], [10.468, 4.828, 11.587], [2.692, 4.724, 14.197], [3.136, 2.263, 14.176], [3.548, 4.923, 11.624], [9.679, 5.301, 17.653], [10.054, 8.083, 16.026], [2.75, 9.358, 11.572], [6.376, 1.006, 12.161], [9.737, 1.412, 14.366], [8.643, 8.909, 19.343], [0.865, 6.976, 16.47], [3.055, 4.832, 16.993], [9.07, 6.991, 15.05], [8.128, 2.451, 13.489], [8.132, 3.803, 15.181], [0.68, 3.751, 16.37], [6.821, 9.714, 13.269], [3.143, 3.598, 12.937], [0.994, 0.603, 17.482], [4.67, 3.473, 18.998], [6.91, 8.263, 14.238], [5.038, 3.155, 12.7], [5.664, 5.659, 15.615], [1.644, 3.0, 12.028], [7.225, 1.958, 17.309]]}, "run_times": ["melt and quench of 2 cells with the learned potential PET-MAD, 64 runs (174 atoms): 2,205 to 5,605 s each on 4 vCPUs (AMD EPYC, Intel Xeon).", "r²SCAN relaxation, 128 runs (174 atoms): 479 to 16,549 s each on 16 vCPUs (AMD EPYC, Intel Xeon).", "HSE06 single point, 4 runs (174 atoms): 662 to 1,140 s each on 16 vCPUs (AMD EPYC, Intel Xeon)."]}